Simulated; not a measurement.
{"formula": "Hf2CoP2", "space_group": "P6_3/mmc", "property": "altermagnetism and spin splitting", "method": {"name": "r²SCAN", "program": "dft", "known_error": "Its classing of a given order agreed with a second analysis for all 137 antiferromagnets in our tests, so it is as sure as the calculated order and structure."}, "notes": ["The values leave out spin–orbit coupling.", "The remaining notes are on the crystal's structure and ground state.", "r²SCAN puts the magnetic metals Cr, Fe and Co too low in energy beside many of their compounds, so one that has been made can seem unstable, most of all where that element is among its competing phases.", "r²SCAN can give a metal moments that are too large, or that the real one lacks, and can choose the wrong order."], "structure": {"cell": {"a": 3.802, "c": 12.334}, "sites": [["Hf", "4f", "1/3", "2/3", 0.6133], ["Co", "2b", 0, 0, 0.25], ["P", "2a", 0, 0, 0], ["P", "2c", "1/3", "2/3", 0.25]], "relaxed_in": "r²SCAN", "starting_structure": "a calculated one from the Alexandria database"}, "values": {"is_altermagnet": false, "largest_spin_moment_within_a_sphere_μB": 0.69}, "ground_state": {"method": "r²SCAN", "program": "dft", "energy_above_hull_meV_per_atom": 61, "magnetic_order": "antiferromagnetic"}, "notes_on_the_results": {"notes": ["In the calculated order, spins are opposed in 2/3 of the Co–Co pairs at 3.80 Å. The real crystal's pattern can be another.", "It isn't an altermagnet, since a translation takes one spin's atoms to the other's, which makes the two spins' bands the same at every k-point. None of the orders that were searched is one."]}}